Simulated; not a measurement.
{"formula": "Ta7Ir6B8", "space_group": "P6/m", "property": "optical response and colour of a metal", "method": {"name": "r²SCAN", "program": "dft", "known_error": "In our tests on 21 metals, its reflectance near 633 nm missed the measured one by 4 percentage points in the median, but by 19 to 28 in copper, TiN and AuAl₂, and in an earlier test by 38 in VN."}, "notes": ["The spectrum is that of independent particles, without local fields or spin–orbit coupling. The free electrons' damping isn't calculated, but taken as 0.1 eV. The transitions between bands are smeared by 0.1 eV, and their lifetimes, which would smooth peaks and dips, are left out.", "A reflectance is a flat surface's at normal incidence, and the colour is that of its mirror reflection in daylight. They and ε are means over polarisations. The film is free-standing and has that mean ε, and the sunlight is AM1.5G. The sphere is far smaller than the wavelength, and a value for a range is a mean over photon energy.", "The lowest plasmon is taken as the first energy at which ε₁ rises through zero with an ε₂ under 2, or under 5 if that zero is sharp."], "structure": {"cell": {"a": 9.228, "c": 3.384}, "sites": [["Ta", "1a", 0, 0, 0], ["Ta", "6j", 0.0818, 0.3607, 0], ["Ir", "6k", 0.1542, 0.6407, 0.5], ["B", "2c", "1/3", "2/3", 0], ["B", "6k", 0.0683, 0.8428, 0.5]], "relaxed_in": "r²SCAN", "starting_structure": "a calculated one from the Materials Cloud three-dimensional crystals database, as copied in the data set Massive Atomic Diversity"}, "values": {"unscreened_plasma_energy_of_free_electrons_eV": 3.11, "least_unscreened_plasma_energy_over_polarisations_eV": 2.06, "polarisation_of_plasmon_and_onset": "along c", "lowest_plasmon_eV": null, "interband_onset_eV": null, "reflectance_percent": {"450 nm": 51, "550 nm": 56, "633 nm": 61, "650 nm": 61}, "permittivity_at_633_nm": {"ε1": 0.09, "ε2": 27}, "interband_ε2": {"0.5 eV": 68, "0.75 eV": 59, "1 eV": 42, "1.25 eV": 44, "1.5 eV": 38, "2 eV": 27, "3 eV": 21, "5 eV": 12}, "colour_CIELAB": {"L*": 80, "a*": 3, "b*": 5, "C*": 6}, "sunlight_absorbed_by_an_opaque_piece_percent": 39, "daylight_through_a_10_nm_film_percent": 19, "width_of_hyperbolic_range_eV": 0.0, "absorption_of_a_small_sphere_in_water_um2_per_um3": {"400 to 700 nm": 12, "700 to 1350 nm": 3.2}, "mean_interband_ε2_from_800_to_2500_nm": 49}, "ground_state": {"method": "r²SCAN", "program": "dft", "energy_above_hull_meV_per_atom": 68, "magnetic_order": "none"}, "notes_on_the_results": {"notes": ["The free electrons' plasma energy is 3.11 eV (2.1 across c and 4.5 along c). The plasmon is given for light polarised along c, where the crystal conducts best. That polarisation's ε₁ first rises through zero at 1.09 eV, but with an ε₂ of 45 that is too damped to count as a plasmon. That polarisation has no plasmon up to 24 eV.", "For light polarised along c, the ε₂ of the transitions between bands is already over 1 at 0.3 eV, the lowest energy that is looked at, so no onset is given.", "At 633 nm, by axis, ε is 5.7 + 31i across c and −11 + 20i along c. Depending on the polarisation, it reflects 58% across c and 66% along c, a contrast of 8 points.", "The absorption of a small sphere of it in water has no strong, clear peak between 0.5 and 5 eV, but rises to 41 μm² per μm³ by 5 eV. The sphere's plasmon needs ε₁ near −3.5 and a small ε₂.", "From 4.25 eV to 5.62 eV, ε₁ is negative for one polarisation and positive for another, and that is the widest of several such stretches. But to count as hyperbolic it has to be larger in size than ε₂ in both, and no such range is 0.05 eV wide. Within that stretch it comes nearest at 5.00 eV, where ε is −2.2 + 12i across c and 2.6 + 13i along c."]}, "run_times": {"this_property": ["r²SCAN single point with independent-particle optics (21 atoms, 325 k-points, 146 empty bands): 21 min on 16 vCPUs (AMD EPYC)."]}}